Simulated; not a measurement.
{"formula": "As2Se3", "space_group": "C2/m", "property": "point defect", "of": {"defect": "interstitial Se"}, "method": {"name": "HSE06 supercell at one k-point, with the atoms relaxed from where r²SCAN+rVV10 left them after a search in PBEsol, and corrected for its size, with r²SCAN+rVV10's changes of energy in a larger supercell of 100 atoms", "program": "VASP 6.6.1, with our DFT code for the band gap and the permittivities, and pydefect 0.10.1 for the correction", "known_error": "This sort of defect wasn't checked systematically, but donors' levels deeper than 0.1 eV were 0.3 eV from measured ones on average, and anion vacancies' 0.5 eV; those tests had no larger supercell and no relaxation in the hybrid."}, "notes": ["Charges from +2 to −2 were calculated, in a supercell of 50 atoms whose images lie 9.5 Å apart. There, at one mean-value k-point, away from Γ, VASP relaxed 38 defect structures with PBEsol, and then, with r²SCAN+rVV10, the best at each charge that the defect held. A relaxation stops, often at its first step in the second functional, once it is predicted to gain under 4 meV more in the first or 8 meV in the second, and that gain is counted. One that runs out of steps may have up to 50 meV left. The size correction (after Kumagai and Oba) uses a static permittivity of 13 to 99 by axis.", "The remaining notes are on the crystal's structure and ground state.", "The measured crystal that matches it was made under high pressure, and may be only metastable at normal pressure.", "A real form can lie above another if it is made at high pressure or temperature. DFT can also misrank two forms, as r²SCAN puts rutile above anatase, and hcp Co above bcc."], "caution": "Some of these results are doubtful; see the notes after them.", "values": {"stable_charges": null, "transition_levels": null}, "structure": {"cell": {"a": 13.679, "b": 3.734, "c": 9.503, "beta": 94.74}, "sites": [["As", "4i", 0.1154, 0, 0.4328], ["As", "4i", 0.2955, 0, 0.8623], ["Se", "4i", 0.1309, 0, 0.9661], ["Se", "4i", 0.2728, 0, 0.3346], ["Se", "4i", 0.4665, 0, 0.7111]], "relaxed_in": "r²SCAN+rVV10", "starting_structure": "a measured one from the Crystallography Open Database"}, "ground_state": {"method": "r²SCAN+rVV10", "program": "our DFT code", "energy_above_hull_meV_per_atom": 14, "magnetic_order": "none"}, "notes_on_the_results": {"notes": ["VASP then relaxed the perfect cell and five of the defect's structures in HSE06, on the same lattice but without dispersion forces. The perfect cell's atoms moved by up to 0.03 Å, which gained 0.11 eV, and the defect's structures were given the same moves beforehand. The valence-band top is the perfect cell's highest level, moved by r²SCAN's step from its k-point to the true top. The gap of 1.01 eV is HSE06's by our DFT code on r²SCAN's structure, less the 0.05 eV by which relaxing narrowed it at the cell's k-point.", "With r²SCAN+rVV10, VASP also relaxed the states that are stable or nearly so in a larger supercell, of 100 atoms whose images lie 13.7 Å apart, and corrected them likewise. That changed their energies by +0.56 eV at +2, +0.35 eV at +1, +0.54 eV at 0, +0.69 eV at −1 and +0.76 eV at −2. HSE06 wasn't run in that cell, and its energies at those charges are given the same changes. A still larger cell might move a level by up to as much again, either way.", "Its levels in HSE06 aren't settled, since not every run finished soundly.", "Counting from the valence-band top, the study from r²SCAN+rVV10's energies, in HSE06's gap of 1.06 eV on r²SCAN's structure, has (+2/+1) at 0.06 eV; (+1/0) at 0.13 eV; (0/−2) at 0.95 eV. Not all of that study's levels are settled.", "These further numbers aren't settled. A state at a charge of +2 isn't counted, since in the hybrid even the atoms far from the defect moved a long way. If it is counted, then by HSE06's own states, at +2, +1, 0, −1 and −2, (+2/0) lies 0.36 eV above the valence-band top.", "Only its likeliest places were calculated, so a lower one may have been missed. At a charge of 0, −1 and −2 the larger supercell changed the energy by far more than is usual, so the two cells may have relaxed to different structures, and the energies and levels there are less sure.", "The remaining notes are on the crystal's structure and ground state.", "The crystal lies 14 meV per atom above another structure of this formula, a measured one (COD 9011471) in space group P2_1/c, whose strongest bonds, judged by their lengths, form layers.", "At its size, the gap in r²SCAN+rVV10 is typically 20 to 40% too narrow, by our tests, and can be under half the real one."]}, "run_times": {"this_property": ["Our DFT code, r²SCAN single point, 2 runs (10 atoms): 6 s (40 k-points) and 14 s (160 k-points) on 4 vCPUs (AMD EPYC).", "Our DFT code, r²SCAN single point with band energies, 2 runs (10 atoms, 108 k-points): 7 s (bands at 67 k-points) and 11 s (bands at 157 k-points) on 16 vCPUs (AMD EPYC).", "Our DFT code, r²SCAN single point with band energies, 5 runs (10 atoms): from 9 s (108 k-points, bands at 10 k-points) to 18 s (108 k-points, bands at 55 k-points) on 4 vCPUs (AMD EPYC), summing to 65 s.", "Our DFT code, HSE06 single point with band energies (10 atoms, 81 k-points, bands at 13 k-points): 4.7 min on 16 vCPUs (AMD EPYC).", "Our DFT code, r²SCAN DFPT Γ-point phonons, permittivity and Born charges with their ground state (10 atoms, 108 k-points, 450-point k-mesh for the density and further k-points of its own for the field's response): 3.0 min on 16 vCPUs (AMD EPYC).", "pydefect, finite-size charge corrections, 38 runs: 2 to 4 s each on 4 vCPUs, summing to 1.8 min.", "Its runs, timed or not, include those on the perfect crystal, and the semilocal search for the defect's structures."]}}